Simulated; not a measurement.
{"formula": "KInTe2", "space_group": "I4/mcm", "property": "phonon spectrum", "method": {"name": "harmonic phonons by finite displacements in r²SCAN+rVV10", "program": "The DFT code for the forces and phonopy 4.13 for the interpolation, with our own scripts for the force constants and sums", "known_error": "In our tests of r²SCAN on insulators without moments, the highest optical frequency at Γ, without any longitudinal shift, was typically 1.3% from the measured one (91 crystals) and the entropy at 298 K 1.2% (62), with nine in ten within about 6 and 4%, but one soft polar mode was 30% too low."}, "notes": ["The force constants are from frozen waves at 4 distinct wavevectors, on a superlattice that is at least 14 Å across.", "The LO–TO splitting is from Born charges and ε∞ found by perturbation theory with r²SCAN.", "The sums over the modes are given whether or not the crystal survives to each temperature, and leave out anharmonicity and thermal expansion.", "An instability between the calculated wavevectors could be missed, as could a weak one to a uniform strain.", "The Debye temperature is that of a Debye spectrum with the same mean frequency, and can lie far from the usual one, which rests on the sound waves.", "The dispersion's lines are in the reciprocal axes of the conventional cell, and run from Γ up to the wave that doubles the primitive cell. A point with * is interpolated, which is least sure for the lowest branches, and can make a real mode imaginary. At ζ = 0 the longitudinal modes have their shift for that direction.", "Wavevectors q are in the reciprocal axes of the conventional cell.", "The values leave out spin–orbit coupling.", "The remaining notes are on the crystal's structure and ground state.", "The gap in r²SCAN+rVV10 is typically 20 to 30% too narrow, by our tests.", "With spin–orbit coupling a gap in r²SCAN+rVV10 is usually too narrow, so it needn't be nearer the real one than the gap without."], "values": {"has_imaginary_modes": false, "highest_frequency_cm-1": 192, "optical_frequencies_at_gamma_cm-1": [52, 52, 60, 65, 65, 73, 81, 90, 91, 91, 110, 115, 115, 130, 133, 140, 140, 147, 163, 163, 190], "frequencies_at_zone_boundary_cm-1": {"q = (1/2, 1/2, 0)": [31, 34, 45, 46, 47, 57, 68, 75, 77, 79, 86, 90, 93, 114, 115, 117, 133, 134, 137, 139, 148, 163, 176, 191], "q = (0, 0, 1)": [40, 43, 43, 53, 53, 58, 77, 77, 78, 80, 88, 92, 92, 106, 106, 114, 132, 135, 138, 138, 149, 178, 178, 192], "q = (1/2, 0, 1/2)": [41, 41, 44, 44, 59, 59, 64, 64, 73, 73, 102, 102, 105, 105, 109, 109, 125, 125, 139, 139, 169, 169, 178, 178]}, "dispersion_cm-1": {"(ζ, 0, 0)": {"ζ = 0": [0, 0, 0, 52, 52, 60, 65, 65, 73, 81, 90, 91, 91, 110, 115, 128, 130, 133, 140, 140, 147, 163, 178, 190], "ζ = 1/4*": [15, 17, 25, 51, 52, 60, 62, 67, 75, 80, 89, 90, 91, 113, 115, 125, 132, 133, 139, 140, 147, 164, 177, 190], "ζ = 1/2*": [29, 30, 40, 51, 52, 59, 65, 71, 76, 79, 88, 90, 92, 112, 115, 117, 132, 134, 137, 138, 148, 169, 176, 191], "ζ = 3/4*": [38, 39, 43, 52, 53, 58, 75, 75, 77, 78, 88, 91, 92, 108, 110, 115, 132, 134, 137, 138, 149, 175, 177, 192], "ζ = 1": [40, 43, 43, 53, 53, 58, 77, 77, 78, 80, 88, 92, 92, 106, 106, 114, 132, 135, 138, 138, 149, 178, 178, 192]}, "(ζ, ζ, 0)": {"ζ = 0": [0, 0, 0, 52, 52, 60, 65, 65, 73, 81, 90, 91, 91, 110, 115, 128, 130, 133, 140, 140, 147, 163, 178, 190], "ζ = 1/8*": [10, 12, 19, 51, 52, 60, 64, 66, 74, 81, 90, 90, 91, 112, 115, 126, 131, 133, 140, 140, 147, 163, 178, 190], "ζ = 1/4*": [20, 22, 34, 49, 54, 56, 65, 68, 75, 80, 89, 90, 92, 114, 115, 122, 132, 133, 138, 140, 147, 163, 177, 190], "ζ = 3/8*": [29, 29, 42, 48, 50, 56, 67, 74, 75, 80, 87, 90, 93, 115, 116, 117, 133, 134, 137, 139, 148, 163, 176, 191], "ζ = 1/2": [31, 34, 45, 46, 47, 57, 68, 75, 77, 79, 86, 90, 93, 114, 115, 117, 133, 134, 137, 139, 148, 163, 176, 191]}, "(0, 0, ζ)": {"ζ = 0": [0, 0, 0, 52, 52, 60, 65, 65, 73, 83, 90, 91, 91, 110, 115, 115, 130, 133, 140, 140, 163, 163, 179, 190], "ζ = 1/4*": [10, 10, 36, 52, 52, 63, 66, 66, 71, 78, 91, 93, 93, 113, 113, 117, 127, 129, 141, 141, 165, 165, 180, 185], "ζ = 1/2*": [27, 27, 51, 51, 58, 66, 66, 69, 71, 71, 98, 98, 105, 107, 107, 111, 124, 127, 141, 141, 170, 170, 174, 184], "ζ = 3/4*": [42, 42, 45, 48, 48, 60, 75, 75, 75, 84, 90, 98, 98, 103, 103, 113, 129, 131, 139, 139, 158, 175, 175, 189], "ζ = 1": [40, 43, 43, 53, 53, 58, 77, 77, 78, 80, 88, 92, 92, 106, 106, 114, 132, 135, 138, 138, 149, 178, 178, 192]}}, "density_of_states": {"bin_width_cm-1": 10, "percent_of_modes": [0, 1, 2, 5, 9, 8, 6, 10, 4, 7, 7, 8, 5, 11, 2, 1, 5, 6, 3, 1]}, "mean_frequency_cm-1": 100, "mean_frequency_by_element_cm-1": {"K": 101, "In": 115, "Te": 93}, "debye_temperature_of_the_mean_frequency_K": 192, "widest_gap_cm-1": 0, "zero_point_energy_meV_per_atom": 18.6, "vibrational_free_energy_meV_per_atom": {"50 K": 17, "100 K": 9, "200 K": -22, "298 K": -64, "600 K": -239, "1000 K": -531}, "vibrational_entropy_J_per_K_mol_atoms": {"50 K": 9.1, "100 K": 21.2, "200 K": 36.7, "298 K": 46.4, "600 K": 63.6, "1000 K": 76.3}, "isochoric_heat_capacity_J_per_K_mol_atoms": {"50 K": 13.6, "100 K": 20.6, "200 K": 23.7, "298 K": 24.4, "600 K": 24.8, "1000 K": 24.9}, "isochoric_specific_heat_at_298_K_J_per_g_K": 0.238, "mean_on_site_force_constant_N_per_m": {"K": 24, "In": 111, "Te": 80}, "rms_displacement_along_one_axis_at_298_K_Å": {"K": 0.163, "In": 0.133, "Te": 0.131}, "rms_displacement_along_one_axis_at_0_K_Å": {"K": 0.068, "In": 0.044, "Te": 0.044}, "rms_displacement_by_axis_at_298_K_Å": {"K": {"c": 0.148, "perpendicular to c": 0.17}, "In": {"c": 0.106, "perpendicular to c": 0.144}, "Te": {"c": 0.125, "perpendicular to c": 0.134}}}, "structure": {"cell": {"a": 8.603, "c": 7.329}, "sites": [["K", "4a", 0, 0, 0.25], ["In", "4b", 0, 0.5, 0.25], ["Te", "8h", 0.1769, 0.6769, 0]], "relaxed_in": "r²SCAN+rVV10", "starting_structure": "a measured one from the Crystallography Open Database"}, "ground_state": {"method": "r²SCAN+rVV10", "program": "dft", "energy_above_hull_meV_per_atom": 0, "magnetic_order": "none"}, "notes_on_the_results": {"notes": ["The optical frequencies at Γ are without the shift of the longitudinal modes, which takes none above the highest.", "The zone's boundary is listed only where a wave doubles the cell. The softest mode there has 64% of its kinetic energy on Te and 34% on In, and moves the atoms mostly along c.", "The spectrum has no gap wider than 6 cm⁻¹."]}, "run_times": {"this_property": ["r²SCAN+rVV10 single point (8 atoms, 128 k-points): 19 s on 4 vCPUs (AMD EPYC).", "r²SCAN+rVV10 single point, 19 runs: from 11 s (8 atoms, 128 k-points) to 28 s (16 atoms, 64 k-points) on 16 vCPUs (AMD EPYC), summing to 6.7 min.", "r²SCAN DFPT permittivity and Born charges with their ground state (8 atoms, 4×4×4 k-mesh, further k-points of its own for the field's response): 21 s on 16 vCPUs (AMD EPYC).", "phonopy, phonon spectrum and thermal properties from given force constants (8 atoms): 3 s on 4 vCPUs (AMD EPYC).", "phonopy, phonon density of states from given force constants (8 atoms): 2 s on 4 vCPUs (AMD EPYC).", "phonopy, phonon dispersion from given force constants (8 atoms): 2 s on 4 vCPUs (AMD EPYC).", "Together these used 1.9 vCPU-hours."]}}